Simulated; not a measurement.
{"formula": "NaLiAl2Te4", "space_group": "I-4", "property": "effective masses", "method": {"name": "r²SCAN+rVV10 without spin–orbit coupling or phonons, as the bare bands' conductivity masses, averaged over each edge's carriers at 300 K", "program": "The DFT code and BoltzTraP2 26.3.1", "known_error": "In our tests against HSE06 with spin–orbit coupling, r²SCAN's mean masses were 8% off for the electrons of 12 semiconductors and 13% off for the holes of nine, which were mostly too light."}, "notes": ["A carrier's mass is the harmonic mean over directions.", "The distance to the next band is the least at one k-point, among the states within 0.1 eV of the edge.", "Spin–orbit coupling on its heavy atoms can change the masses markedly.", "The remaining notes are on the crystal's structure and ground state.", "The gap in r²SCAN+rVV10 is typically 20 to 30% too narrow, by our tests.", "With spin–orbit coupling a gap in r²SCAN+rVV10 is usually too narrow, so it needn't be nearer the real one than the gap without."], "structure": {"cell": {"a": 6.75, "c": 11.151}, "sites": [["Na", "2a", 0, 0, 0], ["Li", "2c", 0, 0.5, 0.25], ["Al", "2b", 0, 0, 0.5], ["Al", "2d", 0, 0.5, 0.75], ["Te", "8g", 0.2123, 0.2387, 0.632]], "relaxed_in": "r²SCAN+rVV10", "starting_structure": "a calculated one from the Open Quantum Materials Database"}, "values": {"electron_mass_mₑ": 0.51, "electron_masses_by_direction_mₑ": {"in the ab plane": 0.52, "along c": 0.49}, "electron_density_of_states_mass_mₑ": 0.54, "effective_density_of_conduction_states_at_300_K_per_cm3": 1e+19, "conduction_bottom_at": "Γ", "distance_to_the_next_conduction_band_eV": 0.2, "hole_mass_mₑ": 0.86, "hole_masses_by_direction_mₑ": {"in the ab plane": 1.1, "along c": 0.63}, "hole_density_of_states_mass_mₑ": 0.86, "effective_density_of_valence_states_at_300_K_per_cm3": 2e+19, "valence_top_at": "Γ", "distance_to_the_next_valence_band_eV": 0.19}, "ground_state": {"method": "r²SCAN+rVV10", "program": "dft", "energy_above_hull_meV_per_atom": 21, "magnetic_order": "none"}, "run_times": {"this_property": ["r²SCAN+rVV10 single point with band energies (8 atoms, 32 k-points, bands at 34 k-points): 13 s on 4 vCPUs (Intel Xeon).", "r²SCAN+rVV10 single point with band energies, 5 runs (8 atoms, 32 k-points): from 5 s (bands at 106 k-points) to 31 s (bands at 320 k-points) on 16 vCPUs, summing to 91 s.", "BoltzTraP2, band interpolation and Boltzmann transport (8 atoms, 7 bands, 598 irreducible k-points): 15 s on 4 vCPUs (AMD EPYC).", "Together these used 26 vCPU-minutes."]}}